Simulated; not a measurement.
{"formula": "Cu2MnSnSe4", "space_group": "I-42m", "property": "refractive index and optical absorption", "method": {"name": "r²SCAN by independent particles, moved to HSE06's gap, without excitons, local fields, phonons or spin–orbit coupling", "program": "dft", "known_error": "We have no test on magnets, and in our tests on 54 other crystals with direct gaps over 1.2 eV, it missed the refractive index measured below the gap by 3% on average."}, "notes": ["Spin–orbit coupling, which is left out, may change the gap and this spectrum.", "HSE06 can hold up moments and open a false gap in a compound that is really a metal, as many with one d electron or a mixed valence are.", "The onsets share the error of HSE06's gap. In our tests on 44 magnetic insulators of 3d metals, HSE06 missed the measured gap, mostly an edge of absorption, by 0.7 eV on average, and was usually too wide.", "The remaining notes are on the crystal's structure and ground state.", "The ground state's band edges weren't searched for again with spin–orbit coupling, so its gap with that may be too wide. The ground state's two gaps alone don't show whether spin–orbit coupling has inverted the bands.", "r²SCAN can choose the wrong magnetic order, or give one to a crystal that really has none."], "caution": "Some of these results are doubtful; see the notes after them.", "values": {"refractive_index_at_long_wavelengths": 3.12, "electronic_permittivity": 9.76, "refractive_index_at_589_nm": 3.07, "refractive_index_at_589_nm_by_polarisation": {"across c": 2.91, "along c": 3.37}, "birefringence_at_long_wavelengths": 0.172, "birefringence_at_589_nm": 0.695, "abbe_number": null, "onset_of_direct_absorption_at_1_per_μm_eV": 0.88, "onset_above_band_gap_eV": 0.03, "onset_of_direct_absorption_at_10_per_μm_eV": 1.66, "direct_absorption_at_589_nm_per_μm": 22, "efficiency_of_an_ideal_solar_cell_0.5_μm_thick_by_direct_absorption_percent": 27.3}, "structure": {"cell": {"a": 5.763, "c": 11.413}, "sites": [["Cu", "4d", 0, 0.5, 0.25], ["Mn", "2a", 0, 0, 0], ["Sn", "2b", 0, 0, 0.5], ["Se", "8i", 0.2468, 0.2468, 0.1362]], "relaxed_in": "r²SCAN", "starting_structure": "a calculated one from the Materials Project"}, "ground_state": {"method": "r²SCAN", "program": "dft", "energy_above_hull_meV_per_atom": 12, "magnetic_order": "antiferromagnetic"}, "notes_on_the_results": {"notes": ["Every transition is moved up by 0.69 eV, which makes the least direct gap 0.86 eV, as in HSE06. That is also its band gap.", "The transition across r²SCAN's least direct gap is allowed: its Kane energy 2|p|²/m is 1.1 eV, as a mean over polarisations (0.89 across c and 1.4 along c). Another strong transition lies only 0.05 eV higher, and isn't counted.", "The polarisations' onsets lie close together: their spread, from where one reaches 1 per μm to where all do, is 0.06 eV.", "Up to 8 eV, the mean ε₂, smoothed, has peaks of 6.0 at 2.1 eV, 7.6 at 3.1 eV, 7.8 at 5.0 eV and 7.5 at 7.5 eV.", "Light of 589 nm lies above the direct gap, so the index there is the real part of a complex one, which we haven't tested and which can change fast with the wavelength. The mean index doesn't rise from 656 nm to 486, where it is 3.37 and 2.99, so it has no Abbe number.", "Sunlight (AM1.5G) offers 52.2 mA/cm² above the band gap of 0.86 eV, of which a film 500 nm thick on a mirror, with no reflection at its front, absorbs 51.9. With only the radiative loss of a perfect absorber with that gap, a film's efficiency would be 27.3%. That is as uncertain as the absorption near the edge.", "The shift exceeds the gap that it corrects, so the strength of the absorption near the edge is uncertain. Where that absorption is strong, the index is uncertain too, even at long wavelengths. In a magnet one shift for all transitions is crude, and those within an ion's own shell, which colour many such crystals, are missing.", "The order of its spins splits polarisations that the given structure makes alike, so the spread of the onsets is unsure, and the birefringence may owe something to that order.", "The remaining notes are on the crystal's structure and ground state.", "Calculated moments can open a gap as narrow as this crystal's in one that is really a metal, as r²SCAN's do in TaSe₂, though a real gap may also be wider."]}, "run_times": {"this_property": ["HSE06 single point with band energies, 3 runs (16 atoms, 25 k-points, spin-polarised): from 4.0 min (bands at 1 k-point) to 8.4 min (bands at 5 k-points) on 16 vCPUs (AMD EPYC), summing to 17 min.", "PBEsol+U single point, 2 runs (16 atoms, 15 k-points, spin-polarised): 17 s each on 4 vCPUs (AMD EPYC).", "PBEsol+U search for the lowest filling of the orbitals (16 atoms, 15 k-points, spin-polarised, light settings): 9 s on 4 vCPUs (AMD EPYC).", "r²SCAN single point with independent-particle optics, 2 runs (16 atoms, 300 k-points, spin-polarised): 1.7 min (1 k-point for the optics, 31 empty bands) and 53 min (80 empty bands) on 16 vCPUs (AMD EPYC).", "Together these used 19 vCPU-hours."]}}